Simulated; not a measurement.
{"formula": "K4(H2P2O7)2·H2O", "space_group": "C2/c", "property": "point defect", "of": {"defect": "interstitial H"}, "method": {"name": "DD-RSH-CAM supercell at one k-point, with the atoms held where r²SCAN left them after a search in PBEsol, and corrected for its size", "program": "VASP 6.6.1, with our DFT code for the band gap and the permittivities, and pydefect 0.10.1 for the correction", "known_error": "Hydrogen's levels were 0.13 eV from measured ones on average in eight semiconductors, though in wide gaps it came out deep where a shallow state is also seen."}, "notes": ["Charges from +1 to −1 were calculated, in a supercell of 116 atoms whose images lie 9.7 Å apart. There, at one mean-value k-point, away from Γ, VASP relaxed eleven defect structures with PBEsol, and then, with r²SCAN, the best at each charge that the defect held. A relaxation stops, often at its first step in the second functional, once it is predicted to gain under 4 meV more in the first or 8 meV in the second, and that gain is counted. One that runs out of steps may have up to 50 meV left. The size correction (after Kumagai and Oba) uses a static permittivity of 5.0 to 5.6 by axis.", "Only its likeliest places were calculated, so a lower one may have been missed. Only the nearest neighbours are listed, so longer bonds may be left out.", "In our tests on nine oxides of Zn, Cd or main-group metals, DD-RSH-CAM's gap was always wider than the measured one, by 0.7 eV on average. So this gap may be too wide, and levels may lie nearer one edge or both than is given.", "The remaining notes are on the crystal's structure and ground state.", "The gap in r²SCAN is typically 20 to 30% too narrow, by our tests."], "caution": "Some of these results are doubtful; see the notes after them.", "values": {"host_band_gap_eV": 10.44, "stable_charges": [1, -1], "transition_levels": [{"charges": "+1/-1", "above_valence_band_eV": 6.7, "below_conduction_band_eV": 3.74}]}, "structure": {"cell": {"a": 18.031, "b": 6.925, "c": 14.262, "beta": 121.07}, "sites": [["K", "8f", 0.0164, 0.2233, 0.3961], ["K", "8f", 0.2232, 0.4079, 0.3711], ["H", "8f", 0.0494, 0.4122, 0.7868], ["H", "8f", 0.0911, 0.2983, 0.65], ["H", "8f", 0.1461, 0.2398, 0.9665], ["P", "8f", 0.1409, 0.0937, 0.7846], ["P", "8f", 0.1697, 0.4456, 0.0939], ["O", "4e", 0, 0.5009, 0.25], ["O", "8f", 0.0828, 0.1565, 0.6608], ["O", "8f", 0.1112, 0.4856, 0.1377], ["O", "8f", 0.1142, 0.1009, 0.3003], ["O", "8f", 0.148, 0.2394, 0.0389], ["O", "8f", 0.1444, 0.2548, 0.8581], ["O", "8f", 0.1751, 0.4044, 0.5224], ["O", "8f", 0.2354, 0.0826, 0.7962]], "relaxed_in": "r²SCAN", "starting_structure": "a calculated one from the Materials Project"}, "ground_state": {"method": "r²SCAN", "program": "our DFT code", "energy_above_hull_meV_per_atom": 14, "magnetic_order": "none"}, "notes_on_the_results": {"notes": ["VASP then ran DD-RSH-CAM on three of the defect's structures and on the perfect cell, with the atoms held. Those are the states that were stable in r²SCAN or might become so, and the hybrid hasn't tested any other charge. The valence-band top is the perfect cell's highest level, moved by r²SCAN's step from its k-point to the true top, and the gap of 10.4 eV is DD-RSH-CAM's by our DFT code. DD-RSH-CAM's share of exact exchange falls from 100% at short range to 46% at long range, which is the inverse of the crystal's electronic permittivity, and is half way between at 0.3 Å.", "As the Fermi level rises through the gap, the defect's charge goes from +1 to −1. (+1/−1) lies 6.70 eV above the valence-band top and 3.74 eV below the conduction-band bottom. It takes more than one electron at once (negative U), and there the charge 0 lies 2.67 eV higher.", "Counting from the valence-band top, the study from r²SCAN's energies, in HSE06's gap of 7.1 eV, has (+1/−1) at 4.15 eV. That puts (+1/−1) 2.97 eV below HSE06's conduction-band bottom.", "At a charge of +1, it has 1 O at 1.05 Å, and 2 O atoms have moved 0.6 to 0.7 Å towards it. At a charge of −1, it has 1 P at 1.40 Å, and one P atom has moved 0.9 Å towards it.", "At a charge of −1, DD-RSH-CAM leaves a force of 1.9 eV/Å, net of any in the perfect cell, on an atom, so that state might gain up to some tenths of an eV by relaxing."]}, "run_times": {"this_property": ["Our DFT code, r²SCAN DFPT permittivity and Born charges with their ground state (58 atoms, 24 k-points, further k-points of its own for the field's response): 73 s on 16 vCPUs (Intel Xeon).", "Our DFT code, RPA@r²SCAN dielectric matrix at one q-point with its ground state (58 atoms, 3 k-points, 3,182 empty bands, 100 eV screening cutoff): 7.8 min on 16 vCPUs (Intel Xeon).", "Our DFT code, DD-RSH-CAM single point (58 atoms, 12 k-points): 3.9 min on 32 vCPUs (Intel Xeon).", "Our DFT code, DD-RSH-CAM's screened stand-in single point with band energies (58 atoms, 12 k-points, bands at 1 k-point): 4.1 min on 32 vCPUs (Intel Xeon).", "Our DFT code, r²SCAN single point (58 atoms, 24 k-points): 20 s on 16 vCPUs (Intel Xeon).", "Our DFT code, HSE06 single point with band energies (58 atoms, 12 k-points, bands at 1 k-point): 8.8 min on 32 vCPUs (Intel Xeon).", "Our DFT code, r²SCAN single point with band energies (58 atoms, 30 k-points, bands at 4 k-points): 28 s on 16 vCPUs (Intel Xeon).", "Our DFT code, r²SCAN DFPT Γ-point phonons, permittivity and Born charges with their ground state (58 atoms, 24 k-points, further k-points of its own for the field's response): 7.4 min on 16 vCPUs (Intel Xeon).", "pydefect, finite-size charge corrections, 14 runs: 2 to 4 s each on 4 vCPUs, summing to 37 s.", "Its runs, timed or not, include those on the perfect crystal, and the semilocal search for the defect's structures."]}}